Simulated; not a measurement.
{"step": "MoCl4* → MoCl3* + Cl*", "face": "Mo(110)", "about": "Part of a network of reactions for the thermal atomic layer deposition of Mo on itself. The slab was cut from the crystal at rev-vdW-DF2's lattice (a = 3.149 Å), and is 6.7 Å thick, with its lowest 50% of atoms held. In rev-vdW-DF2's tests of this slab with Cl, CO and an adatom, a finer k-mesh than the energies' moved an energy of adsorption by up to 0.03 eV (1.5%), a wider cell (where the site was the same) by 0.02 eV (0.8%), and more held layers by 0.02 eV (0.9%), where the percentages are of those energies' mean size. ", "method": "Plane-wave PAW DFT in our DFT code. rev-vdW-DF2 made the structures and vibrations, from starts that learned potentials proposed, and r²SCAN+rVV10, optB88-vdW and RPBE are single points on those structures. optB88-vdW is close kin to rev-vdW-DF2, so their agreement shows little, and RPBE has no dispersion, so it binds large fragments too weakly. A star marks what is adsorbed. Each fragment is alone in its cell on a clean face, where a film that grows is crowded and rough. Energies are electronic, with no zero-point energy unless they say so. The slab is Mo64, with its lowest 32 atoms held, in a cell of 1.12 nm² by 22.5 Å, with a dipole correction. Its k-mesh is 2×2 shifted for structures and 3×3 for energies, which are extrapolated from a Gaussian smearing of 0.2 eV. Each energy had a search for lower electronic states. rev-vdW-DF2's also tested for a magnet, and the other methods have spin only where it found one. Wavenumbers are with the slab held still, so by the reduced mass the stretch of a bond to one of its atoms is too low, by up to about half where that atom is much the lighter. Reactants and products are each at their lowest found, and apart, from runs that aren't among those timed here. For a metal complex that any cycle doses, a whole silane, H2, O2, O3 and N2O, that is only among the forms in which it lands from the gas. Free molecules and solids were relaxed in rev-vdW-DF2 too, in cells and meshes of their own, and each method has one cutoff for them and the slab. Atoms count as bonded within 1.22 times the sum of their covalent radii plus 0.1 Å, and hollows of different stacking aren't told apart.", "search": "The learned potential PET-MAD began 18 scans and 40 guesses with the bonds half made, and refined the lowest, which it also tried at 24 other places. Another learned potential climbed from 32 copies of the lowest tops. DFT tried 2 of the lowest paths, and a lower one may exist. Moves between sites and conformers are taken to be faster than the step. One calculator jumped between all these structures, which is the likely cause of any warning on its trajectory's energy.", "known_errors": ["Against 15 barriers of small molecules on Ru, Rh, Ir and NiAl, derived from measurements (three are those of functionals that match molecular beams, one of them RPBE), the mean absolute error was 0.41 eV (46% of the mean size) in rev-vdW-DF2, 0.50 (55%) in r²SCAN+rVV10, 0.35 (39%) in optB88-vdW and 0.16 (18%) in RPBE. On average rev-vdW-DF2 put the 7 from the gas 0.56 eV (77%) too low, the 5 splittings on the surface 0.29 eV (31%) too low and the 3 recombinations 0.28 eV (22%) too high. In rev-vdW-DF2, 29 differences between them of over 0.2 eV (0.87 on average) were 58% off, and 86% had the right sign. So rev-vdW-DF2 missed our pass mark (0.2 eV and 25%, with differences under 50% off and 85% right in sign). RPBE met it. Trends between faces are barely tested. No measured case had a halogen, a precursor or a large ligand, or was on Mo or a silicide.", "In all 26 whole reactions that were checked against tabulated enthalpies (of metal halides, carbonyls and RuO₄), all four methods put the way from the gaseous precursor to the film too far uphill, by a mean 1.6 to 1.9 eV a molecule (47% to 57% of the mean size). Their spread doesn't show this error, and how it's shared among the steps is unknown.", "A random 162 steps were searched again on PET-MAD alone, about three times as hard and from another seed. In rev-vdW-DF2 its top was over 0.1 eV lower (about 14% of a typical barrier) in 24, and that much higher in 11. Only 10 of the lower ones were converged saddles that lead to the products, and those were at most 0.5 eV lower.", "As a test of the program alone, VASP made r²SCAN+rVV10 single points on the same structures for 1099 steps of smaller fragments without spin. Its barriers differed from our DFT code's by a mean 0.004 eV (0.6% of their mean size), and by at most 0.03."], "outcome": "The top is a saddle that was converged on DFT's forces, with a negative curvature along its mode. DFT relaxations from its two sides gave the structures before and after it. Those could stop at 0.05 eV/Å, so either may be a shelf and no true minimum.", "top_above_the_reactants_eV": {"rev-vdW-DF2": 0.17, "r²SCAN+rVV10": 0.18, "optB88-vdW": 0.17, "RPBE": 0.16, "range": "0.02 eV, 12% of their mean size (0.01 eV without RPBE)"}, "top_above_the_free_molecule_eV": {"rev-vdW-DF2": -5.58, "r²SCAN+rVV10": -5.73, "optB88-vdW": -5.47, "RPBE": -3.43, "range": "2.30 eV, 46% of their mean size (0.26 eV without RPBE)", "signs": "agree"}, "reaction_energy_eV": {"rev-vdW-DF2": 0.23, "r²SCAN+rVV10": 0.25, "optB88-vdW": 0.23, "RPBE": 0.02, "range": "0.23 eV, 126% of their mean size (0.02 eV without RPBE)", "signs": "too near zero to tell"}, "rates": {"about": "By transition-state theory, at kT/h over the highest in free energy of the top and the two sides, with no tunnelling, diffusion or count of equivalent paths. Where two fragments meet, a constant is per site, and is to be multiplied by both coverages. The adsorbate's atoms vibrate harmonically on a rigid slab, with imaginary modes and those under 50 cm⁻¹ raised to that, which understates the entropy of what is loosely bound.", "°C": [200, 300, 400], "forward": {"rev-vdW-DF2_zero_point_change_to_the_top_eV": -0.01, "rev-vdW-DF2_prefactor_over_the_top_at_300_°C_per_s": "2.3e+12", "log10_rate_constant_per_s": {"rev-vdW-DF2": [10.5, 11.0, 11.2], "r²SCAN+rVV10": [10.2, 10.8, 11.1], "optB88-vdW": [10.4, 10.9, 11.2], "RPBE": [10.7, 11.0, 11.2], "range": [0.5, 0.2, 0.1], "range_without_RPBE": [0.3, 0.2, 0.1]}}, "backward": {"rev-vdW-DF2_zero_point_change_to_the_top_eV": -0.01, "rev-vdW-DF2_prefactor_over_the_top_at_300_°C_per_s": "2.8e+12", "log10_rate_constant_per_s": {"rev-vdW-DF2": [13.0, 13.1, 13.0], "r²SCAN+rVV10": [13.0, 13.1, 13.0], "optB88-vdW": [13.0, 13.1, 13.0], "RPBE": [11.1, 11.4, 11.5], "range": [1.9, 1.7, 1.5], "range_without_RPBE": [0.0, 0.0, 0.0]}}, "from_the_gas": {"about": "Of an ideal gas that is trapped at every collision, and then either leaves or takes this step, on 15 sites a nm².", "collisions_per_site_and_s_at_10_Pa": [5200.0, 4800.0, 4400.0], "log10_chance_per_collision": {"rev-vdW-DF2": [0.0, 0.0, 0.0], "r²SCAN+rVV10": [0.0, 0.0, 0.0], "optB88-vdW": [0.0, 0.0, 0.0], "RPBE": [0.0, 0.0, 0.0], "range": [0.0, 0.0, 0.0], "range_without_RPBE": [0.0, 0.0, 0.0]}}}, "in_rev-vdW-DF2": {"apart": {"MoCl4*": "Mo to 4 Mo; Cl to 1 Mo (×2); Cl to 3 Mo (×2)", "MoCl3*": "Mo to 3 Mo; Cl to 2 Mo (×2)", "Cl*": "Cl to 3 Mo"}, "along_the_path": {"before": {"eV_against_the_top_on_the_structures_mesh": -0.16, "parting_Mo1–Cl3_Å": 2.61, "bonded": "Mo to 4 Mo; Cl to 1 Mo (×2); Cl to 3 Mo (×2)"}, "top": {"eV_against_the_top_on_the_structures_mesh": 0.0, "parting_Mo1–Cl3_Å": 3.28, "bonded": "Mo to 4 Mo; Cl to 1 Mo (×2); Cl to 3 Mo (×2)"}, "after": {"eV_against_the_top_on_the_structures_mesh": -0.55, "parting_Mo1–Cl3_Å": 3.99, "bonded": "Mo to 4 Mo; Cl to 1 Mo (×2); Cl to 3 Mo (×2)"}}, "at_the_top": {"bonds_to_the_slab_Å": {"Mo1–Mo(s)": [2.35, 2.4, 3.19, 3.21], "Cl2–Mo(s)": [2.52], "Cl3–Mo(s)": [2.51, 2.57, 2.73], "Cl4–Mo(s)": [2.56, 2.56, 2.62], "Cl5–Mo(s)": [2.51]}, "own_bonds_Å": {"Mo1–Cl2": 2.42, "Mo1–Cl5": 2.42}, "bader_charge_e": -1.75, "bader_charges_e": {"Mo1": 0.64, "Cl2": -0.59, "Cl3": -0.6, "Cl4": -0.6, "Cl5": -0.59}, "work_function_eV": {"clean": 4.84, "with_it": 4.66}, "d_band_centre_of_the_bonded_atoms_when_clean_eV": -0.21, "largest_move_of_a_slab_atom_Å": 0.14, "wavenumbers_cm-1": "87i 68 72 76 112 135 143 150 174 184 208 219 221 271 305", "structure_Å": "Mo1 0.00 0.00 1.98; Cl2 -2.06 -1.09 2.64; Cl3 -2.15 2.48 1.93; Cl4 1.86 -2.37 1.98; Cl5 2.04 1.12 2.63; Mo(s) 2.29 1.25 0.13; Mo(s) -2.28 -1.31 0.14; Mo(s) 0.48 -1.37 0.06; Mo(s) -0.51 1.31 0.09; Mo(s) -3.29 1.28 -0.02; Mo(s) -1.39 3.92 0.02; Mo(s) 3.28 -1.39 0.01; Mo(s) 1.43 -3.96 0.02"}}, "notes": ["In rev-vdW-DF2, r²SCAN+rVV10, optB88-vdW the top lies below the reactants or the products, so the barrier is only the rise to the higher of those."], "doubts": ["Some of these results are doubtful; see the notes after them."], "notes_on_the_results": {"doubts": ["On PET-MAD the molecule broke as it landed in 63 of 64 tries, so it probably also has a faster way to split than this one."]}, "run_times": ["a search for a fragment's poses with the learned potential PET-MAD (69 atoms): 373 s on 16 vCPUs (AMD EPYC).", "a search for a step's saddles with the learned potential PET-MAD (69 atoms): 458 s on 16 vCPUs (AMD EPYC).", "rev-vdW-DF2 search for a saddle and its ends in our DFT code, with the learned potential PET-MAD choosing the steps, 2 runs (69 atoms): 1,520 to 2,473 s each on 16 vCPUs (AMD EPYC, Intel Xeon).", "rev-vdW-DF2 relaxation of a slab in our DFT code (64 atoms): 29 s on 16 vCPUs (AMD EPYC).", "rev-vdW-DF2 single point on a slab in our DFT code, with a search for lower electronic states, 3 runs (64 to 69 atoms): 19 to 242 s each on 16 vCPUs (AMD EPYC).", "r²SCAN+rVV10 single point on a slab in our DFT code, with a search for lower electronic states, 2 runs (64 to 69 atoms): 113 to 123 s each on 16 vCPUs (AMD EPYC).", "optB88-vdW single point on a slab in our DFT code, with a search for lower electronic states, 2 runs (64 to 69 atoms): 37 to 44 s each on 16 vCPUs (AMD EPYC).", "RPBE single point on a slab in our DFT code, with a search for lower electronic states, 2 runs (64 to 69 atoms): 28 to 32 s each on 16 vCPUs (AMD EPYC).", "searches for saddles and their ends with a learned potential, and not DFT (69 atoms): 10 s on one shared H100.", "rev-vdW-DF2 force constants of an adsorbate by finite differences in our DFT code (69 atoms): 288 s on 16 vCPUs (AMD EPYC)."]}